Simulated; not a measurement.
{"subject": "Diffusion of one Rh adatom on Ta(110)", "series": ["Adatoms on Ta(110), in which the adatom changes", "Rh adatoms on metals' bcc (110) faces, in which the substrate's metal changes"], "substrate": "The cell has Ta₆₄ and one adatom, in 11.41 × 11.41 Å at 109°, and is 22.5 Å high. It was cut from the bcc crystal (a = 3.294 Å in r²SCAN+rVV10), with close-packed rows along x, and its lowest 32 atoms are held. The clean slab was relaxed in each semilocal method, also from one random shake, which found nothing lower by over 0.02 eV. No other reconstruction was tried, whatever the real face does.", "method": {"r²SCAN+rVV10": "Plane-wave PAW in the DFT code, with a cutoff of 450 eV (the middle of a smooth one), 3 × 3 k-points centred on Γ, Gaussian smearing of 0.15 eV extrapolated to zero, and a dipole correction. Sites and saddles were run without spin, unless a test of each found a lower magnetic state. Each site and saddle is converged to 0.03 eV/Å on DFT's own forces, and each saddle's DFT curvature along its path is negative or nearly zero, unless a doubt says otherwise. Forces had an SCF tolerance of 1e-6 eV an atom, which is looser than the default. Each energy had the default, and the program's search for lower electronic states.", "PBEsol": "Converged in the same way at its own lattice constant (-0.4%), with a cutoff of 420 eV. Its points began at r²SCAN+rVV10's, and it had no search of its own for other sites or paths.", "RPBE": "Converged in the same way at its own lattice constant (+1.4%), with a cutoff of 420 eV. Its points began at r²SCAN+rVV10's, and it had no search of its own for other sites or paths.", "search": "The learned potential PET-MAD-S v1.6.0 and then PET-OMAD-S v1.0.0, corrected to this case's 9 r²SCAN+rVV10 points, proposed the structures. From 6 unlike places it found 1 site and traced 2 paths between sites, and 1 exchange with one surface atom, of which DFT followed the lowest if it came within about 0.6 eV of the hops. Every energy here is DFT's, but which sites a saddle joins, and the stability of each point in other directions, rest on that corrected potential. An exchange that DFT didn't follow can still end far below the adatom's lowest site.", "left_out": "The energies have no zero-point or thermal part, and no spin–orbit coupling. The cell is neutral, and the surface has no defects but those named."}, "known_errors": ["Against 87 measured barriers on flat faces, mostly of metals, r²SCAN+rVV10's median error is 26% (0.08 eV), more often too high than too low, which misses our mark of 20%. Between cases that share an adatom or a substrate and differ by over 0.1 eV, it has the right order in 169 of 186 pairs, with a mean error of 47% of the mean difference. The measurements have errors too, and those of different laboratories sometimes differ severalfold. On the 67 that all three have, the median errors are 25% in r²SCAN+rVV10, 26% in PBEsol and 19% in RPBE.", "Against 26 measured adsorption energies of metal atoms, nearly all on metals, r²SCAN+rVV10's median error is 26% (0.53 eV; always guessing the measured median gives 15%), and it binds too strongly in 21. That misses our mark of 10%.", "A harder search from other starts, begun on another potential, was made for 24 random cases of this sort. It changed none of 31 barriers by over 0.03 eV, and 2 more had a value in only one of the searches. Rearranged structures are only met by chance, and it met one over 0.1 eV below the usual search's lowest in 1 of those cases. In one its lowest site was 1.6 eV (20%) higher.", "In 15 random cases on flat metals, two more layers with a finer k-mesh and more vacuum changed barriers by a mean of 0.01 eV (2% of their mean size) and at most 0.03 eV, and adsorption energies by a mean of 0.04 eV (1% or less of their mean size) and at most 0.14 eV. In 1 case the larger cell gave no barrier. In one more the two cells' lowest sites were unlike structures, 2.8 eV apart.", "In 11 random cases on flat metals, a wider cell changed barriers by a mean of 0.01 eV (3% of their mean size) and at most 0.07 eV, and adsorption energies by a mean of 0.04 eV (1% of their mean size) and at most 0.11 eV. In one more the two cells' lowest sites were unlike structures, 1.1 eV apart."], "meanings": "An adsorption energy is from the clean slab and the free atom, and is negative where the atom binds. A barrier for hopping is the highest saddle on the lowest route that was found from the adatom's lowest site to a copy of it, less that site's energy. A structure counts as rearranged, and not as a site, if an atom of the slab has left its place, or if the adatom lies over 2 Å below where it would touch the slab from above (by covalent radii).", "energies_eV": {"barrier for hopping, in the easiest direction": {"r²SCAN+rVV10": 0.626, "PBEsol": 0.628, "RPBE": 0.592}, "adsorption energy": {"r²SCAN+rVV10": -6.775, "PBEsol": -7.444, "RPBE": -6.173}}, "agreement_between_methods": ["The barrier for hopping spans 0.036 eV among these 3 methods, or 6% of their mean size.", "The adsorption energy spans 1.271 eV among these 3 methods, or 19% of their mean size.", "They agree on the sign of each energy that more than one of them gives."], "rates_per_second": {"about": "At 25, 100, 250 and 400 °C, for crossing one copy of that saddle from the site that its barrier counts from, by transition-state theory with no tunnelling or recrossing. Every method takes r²SCAN+rVV10's prefactors, which treat the adatom alone, on a held slab, as a quantum harmonic oscillator. The prefactors haven't been checked against measurements, and an error of 0.1 eV in a barrier changes a rate 49-fold at 25 °C and 5.6-fold at 400 °C.", "hopping, in the easiest direction": {"prefactor": "1.5e12, 1.5e12, 1.5e12, 1.5e12 (from vibrations of 1.5, 3.9 and 6.3 THz at the site, and 3.8 and 6.4 THz across the saddle)", "r²SCAN+rVV10": "4.0e1, 5.4e3, 1.4e6, 3.1e7", "PBEsol": "3.7e1, 5.0e3, 1.4e6, 3.0e7", "RPBE": "1.5e2, 1.5e4, 3.0e6, 5.6e7", "fastest_over_slowest": "4.1, 3.1, 2.2, 1.9"}}, "routes_in_r²SCAN+rVV10": {"barrier for hopping, in the easiest direction": "Routes of this height span the whole plane. On the corrected potential one of them has 1 move, of 2.9 Å, and advances by (-2.9, 0.0) Å."}, "sites_and_saddles_in_r²SCAN+rVV10": {"lowest site": {"place": "a long bridge (the lattice's own site)", "nearest_neighbours_A": "2 Ta at 2.45, 2 Ta at 2.84", "height_over_the_clean_slab's_outermost_atom_A": 1.77, "most_displaced_atom_of_the_slab": "Ta, by 0.09 Å", "adatom's_Bader_charge_e": -0.99, "adatom's_Hirshfeld_moment_muB": 0.0, "change_in_the_work_function_eV": -0.24, "atoms_around_the_adatom_A": "Rh 0.00 0.00 0.00; Ta -0.98 -1.38 -1.77; Ta 0.98 1.38 -1.77; Ta -1.87 1.32 -1.69; Ta 1.87 -1.32 -1.69; Ta 0.00 0.00 -4.03"}, "saddle of the hop": {"energy_over_the_lowest_site_eV": 0.626, "place": "a short bridge", "nearest_neighbours_A": "2 Ta at 2.40", "height_over_the_clean_slab's_outermost_atom_A": 1.83, "most_displaced_atom_of_the_slab": "Ta, by 0.16 Å", "adatom's_Bader_charge_e": -0.91, "adatom's_Hirshfeld_moment_muB": 0.0, "change_in_the_work_function_eV": -0.23, "adatom's_rough_share_of_the_motion_along_the_path": 0.92, "atoms_around_the_adatom_A": "Rh 0.00 0.00 0.00; Ta 0.53 -1.43 -1.86; Ta -0.53 1.43 -1.86; Ta -2.29 -1.28 -1.72; Ta 2.29 1.28 -1.72; Ta -3.38 1.36 -1.81; Ta 3.38 -1.36 -1.81"}}, "clean_surface": {"work_function_eV": {"r²SCAN+rVV10": 4.99, "PBEsol": 4.88, "RPBE": 4.65}, "top_layer's_d_band_centre_from_the_Fermi_level_eV": {"r²SCAN+rVV10": {"Ta": 1.23}}}, "free_atom": {"moment_muB": {"r²SCAN+rVV10": 3.0, "PBEsol": 3.0, "RPBE": 3.0}}, "run_times": ["r²SCAN+rVV10 relaxation of a bulk metal in the DFT code (1 atoms): 12 s on 8 vCPUs (AMD EPYC).", "r²SCAN+rVV10 relaxation of a clean slab (64 atoms): 846 s on 16 vCPUs (AMD EPYC).", "search for sites and paths on the learned potential PET-MAD-S v1.6.0 (65 atoms): 250 s on 8 vCPUs (AMD EPYC).", "r²SCAN+rVV10 single points that steer the search in the DFT code, 3 runs (65 atoms): 145 to 692 s each on 16 vCPUs (AMD EPYC, Intel Xeon).", "search for sites and paths on the learned potential PET-OMAD-S v1.0.0, corrected to the DFT points so far, 3 runs (65 atoms): 65 to 151 s each on 8 vCPUs (AMD EPYC).", "r²SCAN+rVV10 points that settle a minimum, and its search for lower states, in the DFT code (65 atoms): 2,095 s on 16 vCPUs (AMD EPYC 9755).", "r²SCAN+rVV10 points that settle a saddle, and its search for lower states, in the DFT code (65 atoms): 3,012 s on 16 vCPUs (AMD EPYC 9755).", "r²SCAN+rVV10 single point of a clean slab, with the search for lower states, in the DFT code (64 atoms): 767 s on 16 vCPUs (AMD EPYC).", "r²SCAN+rVV10 states of a free atom in the DFT code (1 atoms): 35 s on 8 vCPUs (AMD EPYC).", "r²SCAN+rVV10 single points for the adatom's vibrations in the DFT code, 2 runs (65 atoms): 459 to 787 s each on 16 vCPUs (AMD EPYC, AMD EPYC 9755).", "PBEsol relaxation of a bulk metal in the DFT code (1 atoms): 8 s on 8 vCPUs (AMD EPYC).", "PBEsol relaxation of a clean slab, 2 runs (64 atoms): 30 to 420 s each on 16 vCPUs (AMD EPYC).", "PBEsol single point of a clean slab, with the search for lower states, in the DFT code (64 atoms): 391 s on 16 vCPUs (AMD EPYC).", "PBEsol states of a free atom in the DFT code (1 atoms): 15 s on 8 vCPUs (AMD EPYC).", "PBEsol points that settle a minimum, and its search for lower states, in the DFT code (65 atoms): 1,363 s on 16 vCPUs (Intel Xeon).", "PBEsol points that settle a saddle, and its search for lower states, in the DFT code (65 atoms): 887 s on 16 vCPUs (Intel Xeon 6975P-C).", "RPBE relaxation of a bulk metal in the DFT code (1 atoms): 9 s on 8 vCPUs (AMD EPYC).", "RPBE relaxation of a clean slab, 2 runs (64 atoms): 38 to 529 s each on 16 vCPUs (AMD EPYC).", "RPBE single point of a clean slab, with the search for lower states, in the DFT code (64 atoms): 413 s on 16 vCPUs (AMD EPYC).", "RPBE states of a free atom in the DFT code (1 atoms): 13 s on 8 vCPUs (AMD EPYC).", "RPBE points that settle a minimum, and its search for lower states, in the DFT code (65 atoms): 709 s on 16 vCPUs (AMD EPYC).", "RPBE points that settle a saddle, and its search for lower states, in the DFT code (65 atoms): 859 s on 16 vCPUs (AMD EPYC)."]}